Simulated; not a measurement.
{"material": "Sn(100) on MoN-ended MoN(11−20) (δ-MoN structure)", "family": "metal films on conducting carbides and nitrides", "design": {"metal": "Sn(100)", "substrate": "MoN(11-20):MoN"}, "interface": "Sn(100) on MoN-ended MoN(11−20) (δ-MoN structure)", "metal_structure": "β-tin", "model": "A clean film on a clean face, at 0 K. It is strained to a common cell with at least six of its atoms to a layer, and never to a smaller one or a multiple of that, even where the two lattices match, so it usually meets the face at many different sites. The work of adhesion is the work to part them, or twice the metal's surface energy if that is less. The contact angle follows from it by the Young–Dupré equation.", "method": "r²SCAN+rVV10 with PAW at 450 eV, in the DFT code. The learned potential PET-MAD searched for the face's reconstruction and the film's placing, and DFT relaxed the lowest that it found, with the ceramic's lower half held and the film's outer layers rigid. There is no dipole correction. Each material's crystal and surface energy, and an insulator's band edges, were calculated once beforehand, and aren't among this design's timed runs.", "check_against_measurements": {"summary": "The work of adhesion was compared with published wetting, mostly read at second hand (Samsonov 1980, Xiao 1996, Nicholas 1998, Frage 2002, and others). Nearly all is of liquid drops, whose works were divided by 0.78, the median ratio of the liquids' measured tensions to the calculated surface energies. Only six pairs on these crystals were scored, too few for a verdict. Changes between Ag, Cu, Co and Ni on TiN were 0.89 J/m² off, against 1.68 for predicting none. The one change of substrate was 2.7 J/m² off, against a single doubtful angle for Co on ZrN, so the least change is supported only for a change of metal. On TiN and TiC, Ag, Cu, Co and Sn came out 0.5 to 1.2 J/m² too high. Pairs that reacted in the laboratory or were disputed were left out, though some are allowed here, such as Co on TiC. The angle was not scored, and the height is unchecked. Those six are all on the rock salt structure. Two that were found later, Cu on Mo₂C and Ag on Ti₂SnC, were missed by 0.1 and 0.2 J/m². The second was calculated to wet fully, so its value is just twice silver's surface energy. The other structures are unchecked, as are films of Sb, Bi and compounds.", "properties": {"work of adhesion": {"bar": "missed, with an error in a change of 1.30 J/m² where at most 0.45 was allowed, on 4 independent changes where 8 were needed", "least_change_taken_as_resolved": "1.5 J/m²"}}}, "warnings": ["This face's ending names its highest atoms, or an ionic crystal's highest cation, which needn't make up its whole outer plane."], "work_of_adhesion_J_per_m2": 1.19, "work_to_part_J_per_m2": 2.2, "work_to_part_before_sides_relax_J_per_m2": 2.92, "work_to_part_by_PET_MAD_J_per_m2": 1.67, "given_back_as_sides_relax_J_per_m2": {"film": 0.15, "ceramic": 0.57}, "contact_angle_degrees": 0, "metal_surface_energy_J_per_m2": 0.59, "ceramic_surface_energy_mean_of_both_faces_J_per_m2": 2.89, "first_layer_above_highest_ceramic_atom_angstrom": 2.05, "first_layer_to_nearest_ceramic_atom": {"Sn–Mo": {"least_angstrom": 2.84, "mean_angstrom": 2.91, "film_atoms": 6, "film_atoms_near_the_least": 6, "near_means_within_angstrom": 0.35}, "Sn–N": {"least_angstrom": 2.21, "mean_angstrom": 2.7, "film_atoms": 6, "film_atoms_near_the_least": 4, "near_means_within_angstrom": 0.35}}, "in_the_top_angstrom_of_a_cell_of_the_bare_face": "4 N and 4 Mo", "area_angstrom2": 55.8, "film_principal_strains": [0.0474, -0.0404], "angle_as_laid_between_film_shortest_in_plane_bond_and_face_shortest_repeat_degrees": 16.4, "k_mesh": [5, 3, 1], "crystals": ["MoN is indexed in P63mc, with a = 5.723 Å, c = 5.630 Å, as DFT relaxed it. It started from the Crystallography Open Database's entry 1532798, which PET-MAD relaxed first."], "structure_relaxed_by_PET_MAD": {"cell_angstrom": [[0.0, 5.63, 0.0], [-9.913, 0.0, 0.0], [0.0, 0.0, 30.36]], "elements": ["Mo", "Mo", "N", "N", "N", "N", "Mo", "Mo", "Mo", "N", "N", "N", "Mo", "Mo", "N", "Mo", "Mo", "Mo", "N", "N", "N", "N", "Mo", "Mo", "N", "N", "N", "Mo", "Mo", "Mo", "Mo", "N", "Mo", "Mo", "N", "N", "N", "N", "Mo", "Mo", "N", "N", "Mo", "N", "Mo", "Mo", "Mo", "N", "Sn", "Sn", "Sn", "Sn", "Sn", "Sn", "Sn", "Sn", "Sn", "Sn", "Sn", "Sn", "Sn", "Sn", "Sn", "Sn", "Sn", "Sn", "Sn", "Sn", "Sn", "Sn", "Sn", "Sn"], "positions_angstrom": [[-7.475, 2.851, 6.731], [-2.439, 0.038, 6.731], [-3.948, 1.352, 6.703], [-5.965, 4.166, 6.704], [-2.324, 4.293, 5.5], [-7.59, 1.477, 5.5], [-7.416, 0.028, 6.699], [-2.496, 2.845, 6.699], [-4.79, 2.734, 7.994], [-6.64, 1.51, 8.051], [-3.273, 4.325, 8.051], [-8.922, 4.244, 6.776], [-9.874, 0.001, 8.04], [-0.04, 2.817, 8.04], [-0.991, 1.43, 6.777], [-5.124, 5.549, 7.994], [-2.546, 2.806, 9.38], [-7.367, 5.621, 9.38], [-9.088, 1.361, 9.497], [-0.826, 4.176, 9.497], [-5.782, 4.176, 9.498], [-4.131, 1.361, 9.498], [-2.41, 5.621, 9.615], [-7.503, 2.806, 9.615], [-1.653, 1.527, 10.878], [-8.257, 4.341, 10.88], [-3.291, 4.156, 10.899], [-9.794, 2.825, 10.882], [-4.924, -0.024, 10.893], [-4.992, 2.792, 10.89], [-0.116, 5.638, 10.88], [-6.62, 1.342, 10.897], [-7.498, 2.831, 12.31], [-2.416, 0.016, 12.303], [-4.112, 1.383, 12.331], [-5.801, 4.196, 12.332], [-0.81, 4.192, 12.36], [-9.103, 1.375, 12.359], [-7.386, 5.624, 12.496], [-2.522, 2.809, 12.499], [-6.611, 1.496, 13.75], [-8.305, 4.202, 13.64], [-4.849, 2.859, 13.658], [-3.303, 4.311, 13.752], [0.017, 0.014, 13.805], [-9.928, 2.829, 13.806], [-5.06, 0.048, 13.659], [-1.598, 1.387, 13.636], [-1.155, 7.038, 16.093], [-4.153, 7.057, 16.041], [-7.797, 7.046, 15.578], [-2.123, 4.235, 15.577], [-5.761, 4.242, 16.038], [-8.76, 4.221, 16.092], [0.529, 4.255, 19.003], [-2.699, 4.254, 18.879], [-6.008, 4.254, 18.926], [-0.535, 7.069, 19.007], [-3.906, 7.07, 18.93], [-7.216, 7.067, 18.893], [-1.251, 7.067, 21.927], [-4.555, 7.067, 21.927], [-7.86, 7.067, 21.927], [-2.077, 4.252, 21.927], [-5.382, 4.252, 21.927], [-8.686, 4.252, 21.927], [0.401, 4.252, 24.86], [-2.903, 4.252, 24.86], [-6.208, 4.252, 24.86], [-0.425, 7.067, 24.86], [-3.729, 7.067, 24.86], [-7.034, 7.067, 24.86]]}, "structure_relaxed_by_DFT": {"cell_angstrom": [[0.0, 5.63, 0.0], [-9.913, 0.0, 0.0], [0.0, 0.0, 30.36]], "elements": ["Mo", "Mo", "N", "N", "N", "N", "Mo", "Mo", "Mo", "N", "N", "N", "Mo", "Mo", "N", "Mo", "Mo", "Mo", "N", "N", "N", "N", "Mo", "Mo", "N", "N", "N", "Mo", "Mo", "Mo", "Mo", "N", "Mo", "Mo", "N", "N", "N", "N", "Mo", "Mo", "N", "N", "Mo", "N", "Mo", "Mo", "Mo", "N", "Sn", "Sn", "Sn", "Sn", "Sn", "Sn", "Sn", "Sn", "Sn", "Sn", "Sn", "Sn", "Sn", "Sn", "Sn", "Sn", "Sn", "Sn", "Sn", "Sn", "Sn", "Sn", "Sn", "Sn"], "positions_angstrom": [[-7.475, 2.851, 6.731], [-2.439, 0.038, 6.731], [-3.948, 1.352, 6.703], [-5.965, 4.166, 6.704], [-2.324, 4.293, 5.5], [-7.59, 1.477, 5.5], [-7.416, 0.028, 6.699], [-2.496, 2.845, 6.699], [-4.79, 2.734, 7.994], [-6.64, 1.51, 8.051], [-3.273, 4.325, 8.051], [-8.922, 4.244, 6.776], [-9.874, 0.001, 8.04], [-0.04, 2.817, 8.04], [-0.991, 1.43, 6.777], [-5.124, 5.549, 7.994], [-2.546, 2.806, 9.38], [-7.367, 5.621, 9.38], [-9.088, 1.361, 9.497], [-0.826, 4.176, 9.497], [-5.782, 4.176, 9.498], [-4.131, 1.361, 9.498], [-2.41, 5.621, 9.615], [-7.503, 2.806, 9.615], [-1.655, 1.531, 10.861], [-8.258, 4.346, 10.861], [-3.299, 4.151, 10.901], [-9.809, 2.822, 10.874], [-4.916, 0.019, 10.914], [-4.996, 2.834, 10.914], [-0.104, 5.637, 10.874], [-6.614, 1.336, 10.901], [-7.474, 2.841, 12.242], [-2.44, 0.025, 12.24], [-4.128, 1.38, 12.338], [-5.785, 4.194, 12.338], [-0.822, 4.219, 12.358], [-9.091, 1.404, 12.358], [-7.369, 5.64, 12.472], [-2.543, 2.824, 12.474], [-6.59, 1.53, 13.724], [-8.33, 4.201, 13.56], [-4.825, 2.854, 13.652], [-3.324, 4.344, 13.724], [0.081, 0.017, 13.836], [-9.995, 2.832, 13.835], [-5.088, 0.04, 13.652], [-1.584, 1.384, 13.56], [-1.205, 7.01, 16.074], [-4.164, 7.083, 16.037], [-7.834, 7.041, 15.543], [-2.081, 4.226, 15.544], [-5.751, 4.267, 16.037], [-8.71, 4.196, 16.074], [0.509, 4.251, 18.918], [-2.677, 4.252, 18.738], [-6.05, 4.254, 18.891], [-0.513, 7.066, 18.919], [-3.869, 7.068, 18.891], [-7.241, 7.068, 18.741], [-1.244, 7.064, 21.821], [-4.548, 7.064, 21.821], [-7.853, 7.064, 21.821], [-2.07, 4.249, 21.821], [-5.375, 4.249, 21.821], [-8.679, 4.249, 21.821], [0.408, 4.249, 24.754], [-2.896, 4.249, 24.754], [-6.201, 4.249, 24.754], [-0.418, 7.064, 24.754], [-3.722, 7.064, 24.754], [-7.027, 7.064, 24.754]]}, "work_of_adhesion_is_capped": "The calculated work to part is larger than the metal's own work of cohesion, so the work of adhesion is the latter. The work to part is the interface's, and a margin of under about 0.1 J/m² doesn't settle which would break first.", "notes_on_the_results": {"warnings": ["Relaxed from where they part, the two sides would give 2.25 J/m². The work to part is less, since a side lies lower when it's relaxed as it was first made."]}, "run_times": ["search of a film's placings with PET-MAD (72 atoms): 35 s on 16 vCPUs (AMD EPYC).", "r²SCAN+rVV10 relaxation of a slab, 5 runs (24 to 72 atoms): 83 to 215 s each on 16 vCPUs (AMD EPYC, Intel Xeon)."]}